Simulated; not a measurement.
{"formula": "AgSb", "space_group": "Cmcm", "property": "Mössbauer parameters", "of": {"nucleus": "121Sb"}, "method": {"name": "r²SCAN+rVV10", "program": "dft", "known_error": "In our tests its isomer shifts missed 16 measured ones by 0.5 mm/s on average, and its quadrupole couplings missed 83 measured ones of various elements, three of them Sb's, by 10% in the median."}, "notes": ["The parameters are for atoms at rest. Velocities are for the γ ray of 37.13 keV. The coupling is eQVzz, for the ground level's tabulated quadrupole moment Q of −543 mb (Stone, IAEA, INDC(NDS)-0833, 2021).", "The isomer shift is against InSb, from the density at the nucleus by a straight line that is fitted to the measured shifts of 16 sites. In our tests that line put InSb itself at +0.47 mm/s, and not at zero. How well it ranks similar crystals hasn't been tested.", "Spin–orbit coupling is left out, which can move the gradients at and beside Sb. In our tests it moved some heavy elements' by next to nothing, and Bi's in Bi₂Se₃ by over half."], "values": {"sites": {"Sb": {"isomer_shift_mm_per_s": -2.8, "quadrupole_coupling_mm_per_s": -2.77, "Vzz_1e21_V_per_m2": 6.32, "asymmetry": 0.5, "Vzz_axis": "along a (towards a neighbouring Sb)"}}}, "structure": {"cell": {"a": 3.031, "b": 14.243, "c": 4.143}, "sites": [["Ag", "4c", 0, 0.2002, 0.25], ["Sb", "4c", 0, 0.4115, 0.25]], "relaxed_in": "r²SCAN+rVV10", "starting_structure": "a calculated one from the Alexandria database"}, "ground_state": {"method": "r²SCAN+rVV10", "program": "dft", "energy_above_hull_meV_per_atom": 103, "magnetic_order": "none"}, "notes_on_the_results": {"notes": ["By Löwdin's projections, Sb's valence shell holds 1.82 s and 3.44 p electrons, of which the p orbital along the axis of Vzz holds 1.03 electrons, and the two across it 1.21 each on average. These counts move charge from anions to cations, so they compare only between sites with like neighbours, and to about 0.03 electron. In our tests an imbalance of under 0.2 electron followed the gradient poorly. In a few test crystals an s electron was worth about −19 mm/s of shift, and a p electron +1.", "The remaining notes are on the crystal's structure and ground state.", "The crystal's relaxation began in space group P2_1/m with 4 atoms in the primitive cell, and ended within 0.03 Å of the higher symmetry of space group Cmcm."]}, "run_times": {"this_property": ["r²SCAN+rVV10 single point with electric field gradients, 2 runs (4 atoms): 20 s (4,536 k-points) and 43 s (11,700 k-points) on 16 vCPUs (AMD EPYC).", "r²SCAN+rVV10 single point (4 atoms, 2,376 k-points): 19 s on 16 vCPUs (AMD EPYC).", "Together these used 22 vCPU-minutes."]}}